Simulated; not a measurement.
{"formula": "Nd2CoPtO6", "space_group": "P2_1/c", "property": "band gap", "method": {"name": "HSE06, without phonons or spin–orbit coupling, but for the values that name the coupling", "program": "our DFT code", "known_error": "In our tests on 44 magnetic insulators of 3d metals, HSE06 missed the measured gap, mostly an edge of absorption, by 0.7 eV on average, and was usually too wide."}, "notes": ["Whether the gap is direct is judged in the zone of the magnetic cell, which is twice as large as the crystal's primitive cell and folds its bands.", "Real 4f levels can lie within the gap, and absorb light below it.", "Excitations within a partly filled d shell can absorb light far below this gap.", "That is with the moments along c, and is only an estimate, since a magnet's band edges may be other states in the two methods.", "The remaining notes are on the crystal's structure and ground state.", "Nd is calculated as trivalent, with its 4f electrons held in the core, so their moment and levels are left out. Its PAW file is pslibrary's, regenerated with an added f projector that was set by agreement with VASP.", "VASP's runs for spin–orbit coupling didn't start from the ground state's filling of the orbitals, and with a U they may have ended in others.", "The ground state's values with spin–orbit coupling are our DFT code's without it, plus the changes that VASP finds in r²SCAN+U, since our DFT code can't add it with our PAW files that hold 4f electrons in the core.", "r²SCAN+U can choose the wrong magnetic order, or give one to a crystal that really has none."], "structure": {"cell": {"a": 5.44, "b": 5.801, "c": 9.505, "beta": 124.87}, "sites": [["Nd", "4e", 0.2695, 0.067, 0.7501], ["Co", "2a", 0, 0, 0], ["Pt", "2d", 0.5, 0, 0.5], ["O", "4e", 0.151, 0.0314, 0.2511], ["O", "4e", 0.2469, 0.6953, 0.0498], ["O", "4e", 0.363, 0.2047, 0.0524]], "relaxed_in": "r²SCAN+U (U = 2.3 eV on Co)", "starting_structure": "a calculated one from the Open Quantum Materials Database"}, "values": {"band_gap_eV": 3.3, "gap_type": "indirect", "least_direct_gap_eV": 3.47, "band_gap_with_spin_orbit_eV": 3.26, "sizes_of_the_largest_moments_within_atomic_spheres_μB": {"Co": 2.57}}, "ground_state": {"method": "r²SCAN+U", "program": "our DFT code", "energy_above_hull_meV_per_atom": 0, "band_gap_eV": 2.26, "band_gap_with_spin_orbit_eV": 2.22, "magnetic_order_without_4f_moments": "antiferromagnetic"}, "notes_on_the_results": {"notes": ["The gap with spin–orbit coupling is HSE06's, less the 0.04 eV that the coupling takes from the gap in VASP's r²SCAN+U on this structure."]}, "run_times": {"this_property": ["Our DFT code, HSE06 single point with band energies (40 atoms, 18 k-points, bands at 6 k-points, spin-polarised): 19 min on 32 vCPUs (AMD EPYC)."]}}